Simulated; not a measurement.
{"formula": "LiTlZnSe2", "space_group": "C2/m", "property": "band gap", "method": {"name": "HSE06, without phonons or spin–orbit coupling, but for the values that name the coupling", "program": "dft", "known_error": "In our tests on 150 semiconductors to which it gave 1 to 4 eV, HSE06 missed the measured gap by 0.3 eV on average, and was up to about 1 eV too narrow in ionic ones."}, "notes": ["HSE06's band edges were sought on its k-mesh, at points where the ground state's bands lie at or near their edges, and where its own levels pointed to a narrower gap. So a place that symmetry doesn't fix is usually taken from those bands, and is only rough.", "The change that spin–orbit coupling makes to the gap is from HSE06 made self-consistent with it.", "In our tests on 16 gaps under 4 eV, HSE06 with the coupling was 0.2 eV narrower than measured on average, and it can be 1 eV narrower in an ionic crystal.", "Coordinates of k are in the reciprocal axes of the conventional cell."], "structure": {"cell": {"a": 13.571, "b": 4.16, "c": 10.59, "beta": 126.17}, "sites": [["Li", "4i", 0.1434, 0, 0.4246], ["Tl", "4i", 0.3296, 0, 0.8732], ["Zn", "4i", 0.4534, 0, 0.3195], ["Se", "4i", 0.0751, 0, 0.828], ["Se", "4i", 0.3331, 0, 0.4259]], "relaxed_in": "r²SCAN", "starting_structure": "a calculated one from the Alexandria database"}, "values": {"band_gap_eV": 2.13, "gap_type": "indirect", "valence_top_at": "zone-boundary point k = (1, 0, 0)", "conduction_bottom_at": "near k = (0.96, 0, −0.79)", "least_direct_gap_eV": 2.26, "least_direct_gap_at": "near k = (0.99, 0, −0.1)", "band_gap_with_spin_orbit_eV": 2.0, "least_direct_gap_with_spin_orbit_eV": 2.12}, "ground_state": {"method": "r²SCAN", "program": "dft", "energy_above_hull_meV_per_atom": 24, "band_gap_eV": 1.85, "band_gap_with_spin_orbit_eV": 1.72, "magnetic_order": "none"}, "notes_on_the_results": {"notes": ["At their nearest, the two edges' k-points lie 0.14 Å⁻¹ apart."]}, "run_times": {"this_property": ["HSE06 single point with band energies, 2 runs (10 atoms): 12 s (24 k-points, bands at 3 k-points) and 29 s (54 k-points, bands at 9 k-points) on 16 vCPUs (Intel Xeon).", "HSE06+SOC single point with band energies (10 atoms, 24 k-points, bands at 3 k-points): 2.2 min on 16 vCPUs (Intel Xeon).", "Together these used 46 vCPU-minutes."]}}